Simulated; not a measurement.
{"formula": "LaRh2SbAs", "space_group": "P4/nmm", "property": "Bader charges", "method": {"name": "r²SCAN, with Bader's analysis of the density", "program": "our DFT code", "known_error": "In our tests on over 100 crystals, our DFT code's and VASP's mean charges of an element differed by 0.01 e in the median, and by about 0.3 e at most, in perchlorates, where our DFT code's match a calculation with all the electrons."}, "notes": ["A Bader charge is not an oxidation state: in a salt it's usually smaller, and in an alloy it also counts how the atoms share the space.", "Our own script averages the atoms' charges, and gives any maximum of the density on a bond between two like atoms of a non-metal or metalloid to those atoms.", "Electrons between the atoms, as in an electride, count as an atom's unless the density has a maximum there.", "The values leave out spin–orbit coupling.", "The remaining notes are on the crystal's structure and ground state.", "The magnetic orders were compared without spin–orbit coupling, which is strong on Rh, and can change which is lowest."], "caution": "The crystal's structure or ground state is in some doubt; see the notes after the results.", "values": {"mean_charges_e": {"La": 1.6, "Rh": -0.62, "Sb": -0.04, "As": -0.31}, "mean_basin_volumes_Å3": {"La": 21.6, "Rh": 19.6, "Sb": 22.7, "As": 17.8}}, "structure": {"origin_choice": 2, "cell": {"a": 4.473, "c": 10.131}, "sites": [["La", "2c", 0.25, 0.25, 0.2679], ["Rh", "2a", 0.75, 0.25, 0], ["Rh", "2c", 0.25, 0.25, 0.6019], ["Sb", "2c", 0.25, 0.25, 0.8613], ["As", "2b", 0.75, 0.25, 0.5]], "relaxed_in": "r²SCAN", "starting_structure": "a calculated one from the Open Quantum Materials Database"}, "ground_state": {"method": "r²SCAN", "program": "our DFT code", "energy_above_hull_meV_per_atom": 0, "magnetic_order": "antiferromagnetic", "kind_of_order_is_decided_in_this_method": false}, "notes_on_the_results": {"notes": ["The remaining notes are on the crystal's structure and ground state.", "The magnetic order is undecided, since the lowest states are too close to rank with confidence. DFT often gives a metal weak moments that the real one lacks, so this one's may not be real."]}, "run_times": {"this_property": ["Our DFT code, r²SCAN single point with Bader charges (20 atoms, 256 k-points, spin-polarised): 58 s on 16 vCPUs (AMD EPYC)."]}}